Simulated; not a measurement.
{"formula": "Li2BaCaAs2", "space_group": "P-3m1", "property": "band gap", "method": {"name": "HSE06, without phonons or spin–orbit coupling, but for the values that name the coupling", "program": "dft", "known_error": "In our tests on 150 semiconductors to which it gave 1 to 4 eV, HSE06 missed the measured gap by 0.3 eV on average, and was up to about 1 eV too narrow in ionic ones."}, "values": {"band_gap_eV": 1.22, "gap_type": "indirect", "valence_top_at": "Γ", "conduction_bottom_at": "M", "least_direct_gap_eV": 1.59, "least_direct_gap_at": "Γ", "band_gap_with_spin_orbit_eV": 1.18}, "structure": {"cell": {"a": 4.536, "c": 7.955}, "sites": [["Li", "2d", "1/3", "2/3", 0.3218], ["Ba", "1a", 0, 0, 0], ["Ca", "1b", 0, 0, 0.5], ["As", "2d", "1/3", "2/3", 0.7171]], "relaxed_in": "r²SCAN", "starting_structure": "a calculated one from the Alexandria database"}, "ground_state": {"method": "r²SCAN", "program": "dft", "energy_above_hull_meV_per_atom": 4, "band_gap_eV": 0.99, "magnetic_order": "none"}, "notes_on_the_results": {"notes": ["The gap with spin–orbit coupling is HSE06's, less the 0.04 eV that the coupling takes from the gap in r²SCAN on this structure."]}, "run_times": {"this_property": ["HSE06 single point (6 atoms, 144 k-points): 12 s on 16 vCPUs (Intel Xeon).", "r²SCAN+SOC single point with band energies (6 atoms, 144 k-points, with a search for the band edges over many further k-points): 7 s on 16 vCPUs (AMD EPYC).", "Together these used 5.1 vCPU-minutes.", "Of these, the runs added for a study of the band edges with spin–orbit coupling (methods run: r²SCAN+SOC) used 1.9 vCPU-minutes.", "A calculation may also rest on runs that weren't added for it."]}}